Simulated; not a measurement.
{"formula": "HfTi3N", "space_group": "Pmn2_1", "property": "surface energy and work function", "of": {"face": "(1 0 0)", "terminations": ["HfTiN, with 2 Ti at 1.50 Å beneath it as cut", "2 Ti, with HfTiN at 1.50 Å beneath it as cut"]}, "method": {"name": "r²SCAN on a slab", "program": "dft", "known_error": "In our r²SCAN tests, work functions were 0.2 eV too low on average and up to 0.7 (37 faces of 16 crystals), and five elements' mean surface energies within 21% of measurement; compounds' are untested."}, "notes": ["The surface stress is rough: in our test on one face of a metal, it went from 0.8 to 1.9 N/m with the mesh and the thickness.", "The cut breaks 23.1 Hf–Ti (3.00 to 3.13 Å), 23.1 Ti–Ti (2.90 to 3.27 Å) and 7.7 Ti–N (2.07 Å) bonds per nm², for the two new faces together.", "The slab's two sides differ, so its energy and stress are their means, and any pair of numbers is in the order of the terminations.", "The slab is bare and stoichiometric. A learned potential (PET-OMat) chose its cut and starting positions, from which r²SCAN relaxed it, with its middle held. A reconstruction may have been missed, and no other thickness was tried.", "The values leave out spin–orbit coupling."], "structure": {"cell": {"a": 5.983, "b": 5.369, "c": 4.84}, "sites": [["Hf", "2a", 0, 0.1543, 0], ["Ti", "2a", 0, 0.8193, 0.4895], ["Ti", "4b", 0.2476, 0.6409, 0.0013], ["N", "2a", 0, 0.4947, 0.2512]], "relaxed_in": "r²SCAN", "starting_structure": "a calculated one from the Alexandria database", "slab": {"atoms": 30, "thickness_A": 17.9, "surface_cell": {"a": 4.84, "b": 5.37, "gamma": 90.0}}}, "values": {"mean_surface_energy_J_per_m2": 2.44, "work_function_eV": [3.18, 3.36], "mean_tensile_surface_stress_averaged_over_directions_N_per_m": 2.1, "outer_atoms_move_out_from_slab_middle_A": [{"Hf": -0.02, "Ti": -0.06, "N": -0.1}, {"Ti": -0.14}]}, "ground_state": {"method": "r²SCAN", "program": "dft", "energy_above_hull_meV_per_atom": 53, "magnetic_order": "none"}, "run_times": {"this_property": ["The learned potential PET-OMat, first guess at the structure, which DFT may not use (10 atoms): 13 s on 4 vCPUs (Intel Xeon).", "The learned potential PET-OMat, screening and relaxations of candidate slabs, 3 runs (at most 112 atoms): from 49 s (1 face) to 5.1 min (14 faces) on 16 vCPUs, summing to 7.1 min.", "r²SCAN relaxation in a fixed cell (30 atoms, 56 k-points, cell with vacuum, 5 steps): 3.2 min on 4 vCPUs (Intel Xeon Platinum 8259CL).", "r²SCAN relaxation in a fixed cell, 3 runs (cell with vacuum): from 91 s (30 atoms, 49 k-points, 8 steps) to 5.8 min (60 atoms, 28 k-points, 7 steps) on 16 vCPUs (Intel Xeon), summing to 11 min.", "r²SCAN single point, 4 runs: from 53 s (10 atoms, 1,540 k-points) to 17 min (30 atoms, 110 k-points, cell with vacuum) on 4 vCPUs, summing to 28 min.", "r²SCAN single point, 4 runs: from 27 s (10 atoms, 1,452 k-points) to 5.0 min (60 atoms, 60 k-points, cell with vacuum) on 16 vCPUs (Intel Xeon), summing to 10 min.", "Together these used 9.6 vCPU-hours.", "These runs were for 4 cuts of its faces together."]}}